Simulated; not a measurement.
{"formula": "Ba4PdBi2Sb2", "space_group": "C2/m", "property": "effective masses", "method": {"name": "r²SCAN+rVV10 without spin–orbit coupling or phonons, as the bare bands' conductivity masses, averaged over each edge's carriers at 300 K", "program": "The DFT code and BoltzTraP2 26.3.1", "known_error": "Without spin–orbit coupling, masses in compounds of Tl, Pb, Bi, Po or At can be far off, and in our tests on two lead chalcogenides were about four times the measured ones or more."}, "notes": ["A carrier's mass is the harmonic mean over directions.", "The distance to the next band is the least at one k-point, among the states within 0.1 eV of the edge.", "Spin–orbit coupling on its heavy atoms can change the masses markedly.", "Coordinates of k are in the reciprocal axes of the conventional cell.", "The remaining notes are on the crystal's structure and ground state.", "The ground state's two gaps alone don't show whether spin–orbit coupling has inverted the bands.", "Without spin–orbit coupling, the gap in r²SCAN+rVV10 of a compound of Pb, Bi or Po can be far wider than the real one, as it is in PbTe and Bi₂Te₃.", "With spin–orbit coupling a gap in r²SCAN+rVV10 is usually too narrow, unless the bands are inverted, so it needn't be nearer the real one than the gap without."], "caution": "Some of these results are doubtful; see the notes after them.", "structure": {"cell": {"a": 10.519, "b": 9.489, "c": 6.739, "beta": 91.26}, "sites": [["Ba", "8j", 0.1366, 0.2536, 0.7495], ["Pd", "2a", 0, 0, 0], ["Bi", "4i", 0.3918, 0, 0.8373], ["Sb", "4i", 0.1059, 0, 0.3576]], "relaxed_in": "r²SCAN+rVV10", "starting_structure": "a calculated one from the Alexandria database"}, "values": {"electron_mass_mₑ": 0.79, "electron_masses_by_direction_mₑ": {"at 8° from [101]": 0.47, "along b": 1.1, "at 17° from [10−1]": 1.3}, "electron_density_of_states_mass_mₑ": 1.2, "effective_density_of_conduction_states_at_300_K_per_cm3": 3.2e+19, "conduction_bottom_at": "zone-boundary point k = (1, 0, −0.5)", "distance_to_the_next_conduction_band_eV": 0.29, "hole_mass_mₑ": 0.3, "hole_masses_by_direction_mₑ": {"along b": 0.16, "at 24° from the normal to the ab plane": 0.42, "at 9° from [10−1]": 0.8}, "hole_density_of_states_mass_mₑ": 0.35, "effective_density_of_valence_states_at_300_K_per_cm3": 5.2e+18, "valence_top_at": "Γ", "distance_to_the_next_valence_band_eV": 0.51}, "ground_state": {"method": "r²SCAN+rVV10", "program": "dft", "energy_above_hull_meV_per_atom": 100, "magnetic_order": "none"}, "notes_on_the_results": {"notes": ["Spin–orbit coupling may invert these bands, which would make these masses false."]}, "run_times": {"this_property": ["r²SCAN+rVV10 single point with band energies, 6 runs (9 atoms, 80 k-points): from 13 s to 43 s (both of those: bands at 320 k-points) on 16 vCPUs, summing to 2.7 min.", "BoltzTraP2, band interpolation and Boltzmann transport (9 atoms, 4 bands, 813 irreducible k-points): 18 s on 4 vCPUs (Intel Xeon).", "Together these used 44 vCPU-minutes."]}}